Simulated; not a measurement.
{"formula": "CuMnIn4S8", "space_group": "R3m", "property": "Bader charges", "method": {"name": "r²SCAN, with Bader's analysis of the density", "program": "our DFT code", "known_error": "In our tests on over 100 crystals, our DFT code's and VASP's mean charges of an element differed by 0.01 e in the median, and by about 0.3 e at most, in perchlorates, where our DFT code's match a calculation with all the electrons."}, "notes": ["Sites are numbered by element in the order of the structure's list, and are given only where an element's atoms differ by 0.05 e or more.", "A Bader charge is not an oxidation state: in a salt it's usually smaller, and in an alloy it also counts how the atoms share the space.", "Our own script averages the atoms' charges, and gives any maximum of the density on a bond between two like atoms of a non-metal or metalloid to those atoms.", "Electrons between the atoms, as in an electride, count as an atom's unless the density has a maximum there.", "The remaining notes are on the crystal's structure and ground state.", "Without a U, r²SCAN can turn an insulating sulfide or selenide with moments into a metal, as r²SCAN did GaV₄S₈ in our tests, though most such metals had no gap in HSE06 either.", "r²SCAN can give a metal moments that are too large, or that the real one lacks, and can choose the wrong order."], "caution": "The crystal's structure or ground state is in some doubt; see the notes after the results.", "structure": {"cell": {"a": 7.524, "c": 18.283}, "sites": [["Cu", "3a", 0, 0, 0], ["Mn", "3a", 0, 0, 0.371], ["In", "3a", 0, 0, 0.755], ["In", "9b", 0.1599, 0.8401, 0.2124], ["S", "3a", 0, 0, 0.1291], ["S", "3a", 0, 0, 0.619], ["S", "9b", 0.1511, 0.8489, 0.4597], ["S", "9b", 0.1724, 0.8276, 0.9636]], "relaxed_in": "r²SCAN", "starting_structure": "a calculated one from the Alexandria database"}, "values": {"mean_charges_e": {"Cu": 0.63, "Mn": 1.34, "In": 1.43, "S": -0.96}, "charges_of_unlike_sites_e": {"In1": 1.39, "In2": 1.45}, "mean_basin_volumes_Å3": {"Cu": 15.1, "Mn": 10.8, "In": 15.9, "S": 26.2}}, "ground_state": {"method": "r²SCAN", "program": "our DFT code", "energy_above_hull_meV_per_atom": 24, "magnetic_order": "ferromagnetic"}, "notes_on_the_results": {"notes": ["The remaining notes are on the crystal's structure and ground state.", "The Mn ions lie on a symmetry axis and, by a rough count from the net moment, may have their d level partly filled. Uniform strains that split it led to no clearly lower state, but no run started from a Jahn–Teller distortion that alternates from ion to ion. So r²SCAN could have missed a gap that needs such a distortion, or an order of the orbitals or charges.", "The ground state's Fermi level lies about 0.2 eV below a gap of about 0.4 eV, with 1 hole between them for every 14 atoms."]}, "run_times": {"this_property": ["Our DFT code, r²SCAN single point with Bader charges (14 atoms, 400 k-points, spin-polarised): 58 s on 16 vCPUs (AMD EPYC)."]}}